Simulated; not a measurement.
{"formula": "Rb3AcTa2O8", "space_group": "P-3m1", "property": "refractive index and optical absorption", "method": {"name": "r²SCAN by independent particles, moved to HSE06's gap, without excitons, local fields, phonons or spin–orbit coupling", "program": "dft", "known_error": "In our tests on 54 crystals with direct gaps over 1.2 eV, it missed the refractive index measured below the gap by 3% on average, while Abbe numbers were about a quarter too high, and absorption near the edge was often only half the measured."}, "notes": ["The onsets share the error of HSE06's gap. In our tests on 35 oxides of early transition metals to which it gave over 4 eV, HSE06's gap was always wider than the measured one, mostly an edge of absorption, by 1.0 eV on average.", "The remaining notes are on the crystal's structure and ground state.", "In a wide-gap oxide of Ti, V, Nb, Ta, Mo or W, the gap in r²SCAN is typically 0 to 15% below the measured edge of absorption, by our tests."], "structure": {"cell": {"a": 6.428, "c": 8.084}, "sites": [["Rb", "1a", 0, 0, 0], ["Rb", "2d", "1/3", "2/3", 0.3184], ["Ac", "1b", 0, 0, 0.5], ["Ta", "2d", "1/3", "2/3", 0.7722], ["O", "2d", "1/3", "2/3", 0.995], ["O", "6i", 0.1766, 0.8234, 0.6882]], "relaxed_in": "r²SCAN", "starting_structure": "a guess, made by putting other elements into a known structure and scaling its cell"}, "values": {"refractive_index_at_long_wavelengths": 1.73, "electronic_permittivity": 2.99, "refractive_index_at_589_nm": 1.75, "refractive_index_at_589_nm_by_polarisation": {"across c": 1.73, "along c": 1.79}, "birefringence_at_long_wavelengths": 0.051, "birefringence_at_589_nm": 0.054, "abbe_number": 45, "onset_of_direct_absorption_at_1_per_μm_eV": 6.26, "onset_above_band_gap_eV": 0.72, "onset_of_direct_absorption_at_10_per_μm_eV": 6.83, "direct_absorption_at_589_nm_per_μm": 0, "efficiency_of_an_ideal_solar_cell_0.5_μm_thick_by_direct_absorption_percent": 0.0}, "ground_state": {"method": "r²SCAN", "program": "dft", "energy_above_hull_meV_per_atom": 36, "magnetic_order": "none"}, "notes_on_the_results": {"notes": ["Every transition is moved up by 0.89 eV, which makes the least direct gap 5.59 eV, as in HSE06. The band gap in HSE06 is 5.54 eV, and without phonons nothing is absorbed between the two.", "The transition across r²SCAN's least direct gap, at Γ, is weak: its Kane energy 2|p|²/m is 0.30 eV, as a mean over polarisations (0.46 across c and 0.00 along c). That is summed over the 2 transitions within about 0.03 eV of the lowest. The first transition at that point whose mean Kane energy is 1 eV or more lies 0.79 eV higher.", "Direct absorption that is under 1 per μm, but can still matter in a thick piece, begins at the least direct gap of 5.59 eV.", "Some polarisation reaches 1 per μm at 6.10 eV, and at 6.36 eV all of them do, a spread of 0.26 eV. By axis, it is first reached at 6.10 eV across c and 6.36 eV along c.", "Up to 13 eV, the mean ε₂, smoothed by 0.1 eV, has peaks of 4.7 at 8.2 eV, 3.9 at 9.0 eV and 4.2 at 9.9 eV."]}, "run_times": {"this_property": ["HSE06 single point with band energies (14 atoms, 18 k-points, bands at 2 k-points): 21 s on 16 vCPUs (Intel Xeon).", "r²SCAN single point with independent-particle optics, 2 runs (14 atoms, 72 k-points): 33 s (1 k-point for the optics, 55 empty bands) and 17 min (78 empty bands, k·p interpolation between the k-points) on 4 vCPUs (Intel Xeon).", "Together these used 76 vCPU-minutes."]}}